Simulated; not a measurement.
{"formula": "RbCl", "space_group": "Fm-3m", "property": "sound speeds, the Debye temperature, and rough estimates of the thermal conductivity", "method": {"name": "Christoffel's equation for sound, starting from the crystal as relaxed in vdW-DF3-opt2", "program": "VASP 6.6.1", "run_in": "vdW-DF3-opt2", "by_quantity": ["Debye temperature, longitudinal speed of sound, transverse speed of sound: vdW-DF3-opt2, from the elastic constants"], "in_general": "The elastic constants, from strained cells in the ground state's own method, give the speeds and the Debye temperature. Cahill's model gives the conductivity of a glass, and Slack's formula a rough one for the crystal, with no scattering calculated and the anharmonicity guessed from Poisson's ratio. In our test on 51 measured crystals, with r²SCAN's elastic constants, Slack's was typically off by a factor of 2.6, either way. The ground state's own program gives the stresses. Our own scripts fit the elastic constants to them, and apply the published formulas."}, "structure": {"cell": {"a": 6.535}, "sites": [["Rb", "4a", 0, 0, 0], ["Cl", "4b", 0.5, 0.5, 0.5]], "relaxed_in": "vdW-DF3-opt2", "starting_structure": "a measured one from the Crystallography Open Database"}, "values": {"longitudinal_sound_speed_of_a_polycrystal_in_km/s": 3.23, "shear_sound_speed_of_a_polycrystal_in_km/s": 1.75, "Debye_mean_of_the_sound_speeds_in_km/s": 1.83, "highest_sound_speed_in_any_direction_in_km/s": 3.99, "lowest_sound_speed_in_any_direction_in_km/s": 1.26, "acoustic_impedance_of_a_polycrystal_in_MRayl": 9.3, "Debye_temperature_from_the_elastic_constants_in_K": 167, "least_lattice_thermal_conductivity_at_300_K_by_Cahill's_model_in_W/(m_K)": 0.34, "lattice_thermal_conductivity_at_300_K_by_Slack's_formula_in_W/(m_K)": 2.1}, "notes_on_the_results": {"notes": ["Sound, from the elastic constants by VASP's vdW-DF3-opt2: in a polycrystal 3.23 km/s lengthwise and 1.75 in shear, from a bulk modulus of 18.2 GPa, a shear modulus of 8.9 GPa and a density of 2.88 g/cm³. Its acoustic impedance is 9.3 MRayl.", "The three waves' speeds in km/s are 3.99, 1.26 and 1.26 along a. Over all directions they range from 1.26 to 3.99.", "Debye temperature: 167 K, from a mean speed of 1.83 km/s, which is over the single crystal's directions and weights the slowest waves most.", "Cahill's model gives 0.34 W/(m K) at 300 K for the conductivity that its lattice would have as a glass, which is roughly the least that it could have.", "Slack's formula gives 2.1 W/(m K) at 300 K, for 2 atoms in the primitive cell and a Grüneisen parameter of 1.72, which is only guessed from Poisson's ratio, 0.29. No scattering of phonons was calculated."]}, "run_times": {"this_calculation": ["The learned potential PET-OMat, finite-difference Hessian to precondition DFT's relaxation, 2 runs (2 atoms): 1 s each on 4 vCPUs (AMD EPYC).", "VASP, vdW-DF3-opt2 relaxation in a fixed cell for the elastic constants, 2 runs (2 atoms, 7×7×7 k-mesh, 1 step): 21 to 38 s each on 16 vCPUs.", "Together these used 16 vCPU-minutes."]}}